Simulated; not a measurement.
{"formula": "Eu2NiH6", "space_group": "I4/mmm", "property": "electric field gradients and quadrupole couplings", "method": {"name": "r²SCAN", "program": "our DFT code", "known_error": "In our tests on 74 crystals, none a known magnet or with a U, 83 quadrupole couplings lay typically 10% from the measured ones, but small ones can be far off, and in four salts with nearly degenerate d orbitals Fe's Mössbauer splittings were mostly 1.6 to 3 times too large."}, "notes": ["The gradients are for atoms at rest. Vzz is the tensor's principal value of largest size. A coupling is the size of eQVzz/h, for the isotope's tabulated quadrupole moment Q (Stone, IAEA, INDC(NDS)-0833, 2021). A site's number counts its element's sites in the structure's order.", "Spin–orbit coupling is left out, which can move the gradients at and beside Eu. In our tests it moved some heavy elements' by next to nothing, and Bi's in Bi₂Se₃ by over half.", "The gradient at Ni is less sure than the known error says. In our repeats of gradients over 0.3 × 10²¹ V/m² that passed our other checks, our DFT code's and VASP's sizes differed by over a quarter at 17 of 48 sites of Ni and 12 of 44 of Ir, against 4% of all others.", "We haven't compared a gradient at Eu with measurement, so the known error doesn't cover it.", "The gradients are those of the magnetic state, whose order, uneven filling of the orbitals or slight distortion can give a site a gradient or an asymmetry that the structure's symmetry forbids. Where it makes a site's atoms differ, the largest is given. An NQR line leaves out the hyperfine field of that order, which would split it.", "Our tests had no ²H.", "The remaining notes are on the crystal's structure and ground state.", "r²SCAN puts Eu's filled 4f levels too high, which narrows the gap of a compound of divalent Eu or closes it, and its volume can be 5% too small.", "r²SCAN can choose the wrong magnetic order in a metal."], "caution": "Some of these results are doubtful; see the notes after them.", "structure": {"cell": {"a": 3.641, "c": 13.509}, "sites": [["Eu", "4e", 0, 0, 0.3587], ["Ni", "2a", 0, 0, 0], ["H", "4c", 0, 0.5, 0], ["H", "4d", 0, 0.5, 0.25], ["H", "4e", 0, 0, 0.116]], "relaxed_in": "r²SCAN", "starting_structure": "a calculated one, made by putting other elements into a structure from the Materials Project or the Crystallography Open Database and relaxing it with the learned potential PET-OMat"}, "values": {"sites": {"Eu": {"Vzz_1e21_V_per_m2": -2.26, "asymmetry": 0.0, "Vzz_axis": "along c", "isotope": "151Eu", "quadrupole_coupling_size_MHz": 49.3, "highest_NQR_line_MHz": 14.8}, "Ni": {"Vzz_1e21_V_per_m2": -1.39, "asymmetry": 0.0, "isotope": "61Ni", "quadrupole_coupling_size_MHz": 5.46, "highest_NQR_line_MHz": 2.73}, "H1": {"Vzz_1e21_V_per_m2": 0.22, "asymmetry": 0.0, "isotope": "2H", "quadrupole_coupling_size_MHz": 0.015, "highest_NQR_line_MHz": 0.012}, "H2": {"Vzz_1e21_V_per_m2": 0.1, "asymmetry": 0.0, "isotope": "2H", "quadrupole_coupling_size_MHz": 0.0069, "highest_NQR_line_MHz": 0.0052}, "H3": {"Vzz_1e21_V_per_m2": 0.68, "asymmetry": 0.0, "isotope": "2H", "quadrupole_coupling_size_MHz": 0.047, "highest_NQR_line_MHz": 0.035}}}, "ground_state": {"method": "r²SCAN", "program": "our DFT code", "energy_above_hull_meV_per_atom": 0, "magnetic_order": "ferromagnetic"}, "notes_on_the_results": {"notes": ["At Ni, H1, H2 and H3, a coarser mesh of k-points may change the gradient by up to a quarter, or by 0.04 × 10²¹ V/m² where it is small."]}, "run_times": {"this_property": ["Our DFT code, r²SCAN single point with electric field gradients, 2 runs (9 atoms, spin-polarised): 38 s (2,352 k-points) and 73 s (4,608 k-points) on 16 vCPUs (Intel Xeon)."]}}